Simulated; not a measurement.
{"formula": "RaSrCrAmO6", "space_group": "C2/c", "property": "refractive index and optical absorption", "method": {"name": "r²SCAN+U by independent particles, moved to HSE06's gap, without excitons, local fields, phonons or spin–orbit coupling", "program": "dft", "known_error": "We have no test on magnets, and in our tests on 54 other crystals with direct gaps over 1.2 eV, it missed the refractive index measured below the gap by 3% on average."}, "notes": ["Spin–orbit coupling, which is left out, splits a partly filled f shell, and may change the gap and this spectrum markedly.", "The onsets share the error of HSE06's gap. We have no test on such magnets, and in our tests on four magnetic dioxides of actinides HSE06 missed the measured gap by 0.3 eV on average.", "Coordinates of k are in the reciprocal axes of the conventional cell.", "The remaining notes are on the crystal's structure and ground state.", "Nearly all the compounds of Am and Ra from which the hull is built are copies of like elements' compounds, so a missing competing phase is likelier than usual.", "A partly filled 5f shell has several states in r²SCAN, and a calculation can end in one that is up to 0.1 eV per atom above the lowest, with another gap and another ranking of the magnetic orders. In our tests against measurement, r²SCAN bound trivalent americium too weakly, by about 0.8 eV for each Am atom, and tetravalent by 0.4. So it can make americium divalent where it really isn't.", "The ground state's moments on americium are the spins alone, without the orbital moments that spin–orbit coupling brings. In trivalent americium, the usual kind, the orbital moment cancels the spin, so americium may really have no moment.", "r²SCAN puts the filled 5f levels of americium too high and the empty ones too low, so the real gap may be much wider than r²SCAN's, as it was by 1.5 to 2 eV in our tests of three dioxides.", "r²SCAN+U can choose the wrong magnetic order, or give one to a crystal that really has none."], "caution": "Some of these results are doubtful; see the notes after them.", "structure": {"cell": {"a": 8.25, "b": 8.263, "c": 8.219, "beta": 90.05}, "sites": [["Ra", "4e", 0, 0.0007, 0.25], ["Sr", "4e", 0, 0.5037, 0.25], ["Cr", "4c", 0.25, 0.25, 0], ["Am", "4d", 0.25, 0.25, 0.5], ["O", "8f", 0.0067, 0.2589, 0.0147], ["O", "8f", 0.2343, 0.2552, 0.7568], ["O", "8f", 0.2451, 0.4934, 0.9997]], "relaxed_in": "r²SCAN+U (U = 1 eV on Cr)", "starting_structure": "a guess, made by putting other elements into another crystal's structure, with its cell estimated from like compounds, by learned potentials and a fit to DFT's volumes"}, "values": {"refractive_index_at_long_wavelengths": 2.25, "electronic_permittivity": 5.08, "refractive_index_at_589_nm": 2.39, "birefringence_at_long_wavelengths": 0.005, "birefringence_at_589_nm": 0.008, "abbe_number": null, "onset_of_direct_absorption_at_1_per_μm_eV": 2.57, "onset_above_band_gap_eV": 0.65, "onset_of_direct_absorption_at_10_per_μm_eV": 2.93, "direct_absorption_at_589_nm_per_μm": 0, "efficiency_of_an_ideal_solar_cell_0.5_μm_thick_by_direct_absorption_percent": 8.3}, "ground_state": {"method": "r²SCAN+U", "program": "dft", "energy_above_hull_meV_per_atom": 69, "magnetic_order": "ferrimagnetic"}, "notes_on_the_results": {"notes": ["Every transition is moved up by 1.39 eV, which makes the least direct gap 2.34 eV, as in HSE06. The band gap in HSE06 is 1.92 eV, and without a phonon or the flip of a spin nothing is absorbed between the two.", "The transition across r²SCAN+U's least direct gap, at the zone-boundary point k = (0.5, 0.5, −0.5), is forbidden or nearly so: its Kane energy 2|p|²/m is under 0.01 eV. The first transition at that point whose mean Kane energy is 1 eV or more lies 2.96 eV higher.", "The polarisations' onsets lie close together: their spread, from where one reaches 1 per μm to where all do, is 0.01 eV.", "Up to 9 eV, the mean ε₂, smoothed by 0.1 eV, has 5 peaks, of which the lowest in energy and the most prominent are 1.7 at 3.0 eV, 4.7 at 5.5 eV, 5.7 at 6.4 eV and 3.8 at 8.0 eV.", "The mean index rises by 0.2060 from 656 to 486 nm, for an Abbe number of 6.7, which doesn't count, since the crystal absorbs at or near those wavelengths.", "Sunlight (AM1.5G) offers 16.5 mA/cm² above the band gap of 1.92 eV, of which a film 500 nm thick on a mirror, with no reflection at its front, absorbs 5.7 by direct transitions. With only the radiative loss of a perfect absorber with that gap, a film's efficiency would be 8.3%. That is as uncertain as the absorption near the edge.", "The shift exceeds the gap that it corrects, so the strength of the absorption near the edge is uncertain. Where that absorption is strong, the index is uncertain too, even at long wavelengths. In a magnet one shift for all transitions is crude, and those within an ion's own shell, which colour many such crystals, are missing. With Am, spin–orbit coupling could lower the edge by anything from almost nothing to about 1.2 eV, and no value from this spectrum is corrected for that. If p, d or f levels of Am form a band edge, spin–orbit coupling mixes them, which can brighten a weak or forbidden transition, though not one that parity forbids. r²SCAN+U misplaces the f levels of Am, so the transitions from or to them are unreliable.", "The remaining notes are on the crystal's structure and ground state.", "The crystal's relaxation began in space group P-1 with 20 atoms in the primitive cell, and ended within 0.03 Å of the higher symmetry of space group C2/c.", "Against the structure on which the magnetic orders were first compared, the lowest one's relaxation shifts atoms by up to 0.13 Å."]}, "run_times": {"this_property": ["HSE06 single point with band energies, 2 runs (20 atoms, 24 k-points, bands at 8 k-points, spin-polarised): 10 to 11 min each on 32 vCPUs (Intel Xeon).", "PBEsol+U single point, 2 runs (20 atoms, 8 k-points, spin-polarised): 36 to 50 s each on 4 vCPUs (Intel Xeon).", "PBEsol+U search for the lowest filling of the orbitals (20 atoms, 8 k-points, spin-polarised, light settings): 2.1 min on 4 vCPUs (Intel Xeon).", "r²SCAN+U single point with independent-particle optics, 2 runs (20 atoms, 160 k-points, spin-polarised): 4.3 min (1 k-point for the optics, 80 empty bands) and 52 min (115 empty bands, k·p interpolation between the k-points) on 16 vCPUs (Intel Xeon).", "Together these used 27 vCPU-hours."]}}